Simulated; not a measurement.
{"formula": "BaCuVTe3", "space_group": "Cmcm", "property": "band gap", "method": {"name": "HSE06, without phonons or spin–orbit coupling", "program": "dft", "known_error": "In our tests HSE06 and r²SCAN disagreed on which magnets are half-metals, as on Co₂MnSi and Co₂FeSi, and we have no test of one spin's gap against measurement."}, "notes": ["HSE06 exaggerates a metal's splitting of the spins, and can make a half-metal of one that really has no such gap, or no moments.", "The calculation keeps the crystal's symmetry, so it could miss a gap that needs orbitals or charges to order, or atoms to pair.", "The remaining notes are on the crystal's structure and ground state.", "r²SCAN+rVV10 can give a metal moments that are too large, or that the real one lacks, and can choose the wrong order."], "caution": "The crystal's structure or ground state is in some doubt; see the notes after the results.", "values": {"band_gap_eV": 0.0, "gap_of_one_spin_eV": 1.07}, "structure": {"cell": {"a": 4.237, "b": 14.623, "c": 10.658}, "sites": [["Ba", "4c", 0, 0.2422, 0.25], ["Cu", "4c", 0, 0.5342, 0.25], ["V", "4a", 0, 0, 0], ["Te", "4c", 0, 0.933, 0.25], ["Te", "8f", 0, 0.3732, 0.545]], "relaxed_in": "r²SCAN+rVV10", "starting_structure": "a calculated one from the Open Quantum Materials Database"}, "ground_state": {"method": "r²SCAN+rVV10", "program": "dft", "energy_above_hull_meV_per_atom": 54, "band_gap_eV": 0.0, "band_gap_with_spin_orbit_eV": 0.0, "magnetic_order": "ferromagnetic", "kind_of_order_is_decided_in_this_method": false}, "notes_on_the_results": {"notes": ["The bands touch, cross or nearly do, so any gap is under 0.05 eV.", "The band edges aren't followed once the gap has closed, so how far the bands overlap or have crossed is unknown.", "It is a half-metal in HSE06: the minority spin has a gap of 1.07 eV, with the Fermi level about 0.1 eV above the gap's lower edge.", "In r²SCAN+rVV10 it isn't a half-metal.", "The remaining notes are on the crystal's structure and ground state.", "The magnetic order is undecided, since the lowest states are too close to rank with confidence."]}, "run_times": {"this_property": ["HSE06 single point with band energies (12 atoms, 81 k-points, bands at 9 k-points, spin-polarised): 3.5 min on 16 vCPUs (Intel Xeon).", "HSE06 single point with band energies (12 atoms, 81 k-points, bands at 9 k-points, spin-polarised): 2.8 min on 32 vCPUs (Intel Xeon).", "PBEsol+U single point, 2 runs (12 atoms, 10 k-points, spin-polarised): 12 to 16 s each on 4 vCPUs (Intel Xeon).", "PBEsol+U search for the lowest filling of the orbitals (12 atoms, 10 k-points, spin-polarised, light settings): 45 s on 4 vCPUs (Intel Xeon).", "Together these used 2.5 vCPU-hours."]}}